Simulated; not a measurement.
{"formula": "Ba2Au3Al5", "space_group": "Ibam", "property": "orbital make-up of the electronic states", "method": {"name": "r²SCAN, with Löwdin's projections of the states", "program": "our DFT code", "known_error": "In our tests on 61 crystals, our DFT code and VASP agreed within 0.05 eV on a centre and 1 point on a share nine times in ten, but another choice of orbitals often changes a share by 10 to 60% of itself, and typically moves a centre by 0.1 eV, or by 0.3 for an early metal's d and 0.7 for a metal's p."}, "notes": ["Our DFT code projects the states on free atoms' orbitals, made orthogonal by Löwdin's method, and our own script averages over energy, so counts and shares are approximate.", "A shell's centre is the mean energy of the middle 80% of its filled states, over all its element's atoms, and its marks are the means around their 10% and 90% points. Its count includes its share of the bonds, so a formally empty shell has one too.", "Energies are from the Fermi level, and states are counted down to −12 eV, or −17 for Ba 5p and Al 3p. A shell may have gaps between its marks, so its centre is a mean and needn't be a level. Weight in a distant band can pull a mark far out, and the centre too.", "Densities of states are of both spins, and are converged to about 5%, except beside narrow peaks and in dips. Those at the Fermi level are averaged over about 0.1 eV, so beside a steep edge they take in its tail.", "The rest of the states lies in shells that aren't named, such as most elements' outer s, or in no orbital, as between the atoms. Most metals' empty p shells aren't projected on, so their neighbours' counts and shares take in part of that weight.", "The empty d shell of Ba is projected on for the shares, and not for the counts.", "The d shell of Ba is wide enough to take in part of the neighbours' states, so its weight at the Fermi level can be too high.", "These states are calculated without spin–orbit coupling, which would split Au 5d and Ba 5p."], "values": {"filled_shells": {"Ba 5p": {"electrons_per_atom": 6.0, "centre_eV": -13.24, "lower_mark_eV": -13.4, "upper_mark_eV": -11.9}, "Au 5d": {"electrons_per_atom": 9.6, "centre_eV": -5.15, "lower_mark_eV": -6.0, "upper_mark_eV": -4.0}, "Al 3p": {"electrons_per_atom": 2.5, "centre_eV": -2.76, "lower_mark_eV": -7.3, "upper_mark_eV": -0.3}}, "states_at_the_fermi_level_per_eV_per_atom": 0.49, "mean_states_per_eV_per_atom_in_ranges_from_the_fermi_level": {"−1.5 to 0 eV": 0.49, "−0.3 to 0 eV": 0.53, "0 to 0.3 eV": 0.44, "0 to 1.5 eV": 0.35}, "shares_at_the_fermi_level_percent": {"Al 3p": 53, "Ba 5d": 27, "Au 5d": 6, "the rest": 14}, "states_at_the_fermi_level_per_eV_per_atom_of_its_element": {"Ba 5d": 0.66, "Au 5d": 0.097, "Al 3p": 0.52}}, "structure": {"cell": {"a": 11.025, "b": 12.818, "c": 6.471}, "sites": [["Ba", "8j", 0.2498, 0.1275, 0], ["Au", "4a", 0, 0, 0.25], ["Au", "8j", 0.126, 0.3776, 0], ["Al", "4b", 0.5, 0, 0.25], ["Al", "8g", 0, 0.2564, 0.25], ["Al", "8j", 0.1271, 0.8794, 0]], "relaxed_in": "r²SCAN", "starting_structure": "a calculated one from the Alexandria database"}, "ground_state": {"method": "r²SCAN", "program": "our DFT code", "energy_above_hull_meV_per_atom": 34, "magnetic_order": "none"}, "notes_on_the_results": {"notes": ["Within 1.5 eV of the Fermi level the density of states, per eV and atom and averaged over about 0.1 eV, is highest (0.62) at −0.45 eV. It stays above half of that from −2.03 to +0.78 eV, which reaches beyond those 1.5 eV. Within 1.5 eV of the Fermi level it is lowest (0.22) at the upper end of that range."]}, "run_times": {"this_property": ["Our DFT code, r²SCAN single point with density of states, 2 runs (20 atoms, 7×7×7 k-mesh, 12×12×12 k-mesh for the density of states): 1.7 to 1.8 min each on 16 vCPUs (AMD EPYC).", "Of these, the runs added for the analysis of the shells (methods run: r²SCAN) used 27 vCPU-minutes.", "Of these, the runs added for the analysis of the Fermi level (methods run: r²SCAN) used 29 vCPU-minutes.", "A calculation may also rest on runs that weren't added for it."]}}